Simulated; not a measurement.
{"formula": "LaNiPdSb2", "space_group": "P4/nmm", "property": "relaxed structure and formation energy", "method": {"name": "r²SCAN", "program": "dft", "known_error": "On compounds other than oxides and halides in our tests, it missed measured formation enthalpies by 0.06 eV per atom and volumes by 1.6% on average. Its competing phases and elements may have used any of our builds. Put on one zero, their energies agreed within 0.13 meV per atom in nine of ten, but about one magnetic run in fifty ended in another state."}, "notes": ["A learned potential took the relaxation's first steps, and DFT finished it. No distortion of lower symmetry was looked for, except any that an order of spins or orbitals brings, so the crystal may be unstable against one.", "The values with spin–orbit coupling rest on a further run, with no atom moved. All the others leave it out.", "The hull is built from a list of measured and predicted phases of these elements, in the same method. Most of those were relaxed by a learned potential and then loosely by DFT, which in a few left the potential's cell as it was.", "In our tests the cohesive energies of 22 transition metals missed by 0.4 eV per atom on average, and a compound carries its elements' errors in proportion.", "The states at the Fermi level are averaged over about 0.1 eV.", "A label such as Sb1 counts that element's sites, in the structure's order.", "Our list of phases has no other structure of this formula, so none was compared."], "structure": {"origin_choice": 2, "cell": {"a": 4.61, "c": 10.082}, "sites": [["La", "2c", 0.25, 0.25, 0.2486], ["Ni", "2c", 0.25, 0.25, 0.6113], ["Pd", "2a", 0.75, 0.25, 0], ["Sb", "2b", 0.75, 0.25, 0.5], ["Sb", "2c", 0.25, 0.25, 0.8598]], "relaxed_in": "r²SCAN", "before_relaxation": {"source": "a calculated one from the Open Quantum Materials Database", "space_group": "P4/nmm", "origin_choice": 2, "cell": {"a": 4.621, "c": 10.142}, "sites": [["La", "2c", 0.25, 0.25, 0.2487], ["Ni", "2c", 0.25, 0.25, 0.6124], ["Pd", "2a", 0.75, 0.25, 0], ["Sb", "2b", 0.75, 0.25, 0.5], ["Sb", "2c", 0.25, 0.25, 0.8595]]}}, "values": {"formation_energy_eV_per_atom": -0.879, "energy_above_hull_meV_per_atom": 0, "cohesive_energy_eV_per_atom": 4.43, "band_gap_eV": 0.0, "states_at_fermi_level_per_eV_per_atom": 0.34, "unenhanced_sommerfeld_coefficient_mJ_per_K2_per_mol_of_atoms": 0.8, "density_g_per_cm3": 8.49, "volume_Å3_per_atom": 21.42, "magnetic_order": "none", "formation_energy_with_spin_orbit_eV_per_atom": -0.876, "band_gap_with_spin_orbit_eV": 0.0, "states_at_fermi_level_with_spin_orbit_per_eV_per_atom": 0.34, "dimensions_of_bonding": 3, "is_polar": false, "nearest_neighbours_Å": {"Ni–Sb": 2.51, "Pd–Sb": 2.7, "La–Pd": 3.4}, "neighbours": {"La": "4 Pd at 3.40 Å, 8 Sb (4 at 3.43 and 4 at 3.44 Å) and 5 Ni (4 at 3.55 and 1 at 3.66 Å) [1 more Sb at 3.92 Å]", "Ni": "5 Sb (1 at 2.51 and 4 at 2.56 Å) and 5 La (4 at 3.55 and 1 at 3.66 Å)", "Pd": "4 Sb at 2.70 Å, 4 Pd at 3.26 Å and 4 La at 3.40 Å", "Sb1": "4 Ni at 2.56 Å, 4 Sb at 3.26 Å and 4 La at 3.43 Å", "Sb2": "1 Ni at 2.51 Å, 4 Pd at 2.70 Å and 4 La at 3.44 Å [1 more La at 3.92 Å]"}, "shortest_distances_of_other_pairs_Å": {"Ni–Ni": 3.96}, "lowest_mixture_of_other_formulas": [{"formula": "LaPdSb", "space_group": "P6_3/mmc", "share_of_atoms": 0.6, "formation_energy_eV_per_atom": -1.268, "structure_is_from": "the Materials Project"}, {"formula": "NiSb", "space_group": "P6_3/mmc", "share_of_atoms": 0.4, "formation_energy_eV_per_atom": -0.255, "structure_is_from": "the Materials Project"}], "energy_above_that_mixture_meV_per_atom": -17}, "notes_on_the_results": {"notes": ["The formation energy is relative to double hcp La, ferromagnetic fcc Ni, fcc Pd (ferromagnetic in r²SCAN, unlike the real metal; the moments lower that metal by about 10 meV per Pd atom) and rhombohedral Sb.", "The relaxed crystal is itself among the listed phases, one from OQMD.", "No lower state came from starting with parallel or opposed spins."]}, "run_times": {"relaxation_and_ground_state": ["The learned potential PET-OMat, first guess at the structure, which DFT may not use (10 atoms): 8 s on 4 vCPUs (AMD EPYC).", "r²SCAN single point, 11 runs: from 9 s (10 atoms, 144 k-points, light settings) to 1.9 min (20 atoms, 72 k-points, spin-polarised, light settings) on 4 vCPUs, summing to 6.7 min.", "r²SCAN relaxation (10 atoms, 192 k-points, 5 steps): 15 s on 4 vCPUs (Intel Xeon 6975P-C).", "r²SCAN single point with band energies (10 atoms, 196 k-points, bands at 121 k-points): 18 s on 4 vCPUs (AMD EPYC 9R45).", "r²SCAN single point with density of states (10 atoms, 147 k-points, 1,176-point k-mesh for the density of states): 11 s on 16 vCPUs (AMD EPYC).", "r²SCAN+SOC single point with density of states (10 atoms, 147 k-points, 1,176-point k-mesh for the density of states): 39 s on 16 vCPUs (AMD EPYC).", "Together these used 43 vCPU-minutes."]}}